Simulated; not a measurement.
{"formula": "CaNiPu2N4", "space_group": "Cmcm", "property": "band gap", "method": {"name": "HSE06, without phonons or spin–orbit coupling", "program": "dft", "known_error": "We have no test on such magnets, and in our tests on four magnetic dioxides of actinides HSE06 missed the measured gap by 0.3 eV on average."}, "notes": ["The least direct gap is taken within one spin.", "HSE06 can open a false gap in a magnetic chalcogenide, pnictide or intermetallic compound of V, Cr, Fe, Co or Ni that is really a metal, or make a real gap far too wide: in one of our tests three times the measured one.", "HSE06 with spin–orbit coupling isn't set up here for magnets.", "Spin–orbit coupling, which is left out, splits a partly filled f shell, and may change this gap markedly.", "Coordinates of k are in the reciprocal axes of the conventional cell.", "The remaining notes are on the crystal's structure and ground state.", "A partly filled 5f shell has several states in r²SCAN, and a calculation can end in one that is up to 0.1 eV per atom above the lowest, with another gap and another ranking of the magnetic orders. In our tests, r²SCAN's volumes for metals with moments on plutonium ran from 6% too small to 10% too large.", "The ground state's moments on plutonium are the spins alone, without the orbital moments that spin–orbit coupling brings. The real moments on plutonium, and their order, may be quite different, and in many such metals they vanish.", "DFT can miss strong correlation in the 5f bands of plutonium, so the real states at the Fermi level may be quite different.", "r²SCAN can give a metal moments that are too large, or that the real one lacks, and can choose the wrong order."], "caution": "The crystal's structure or ground state is in some doubt; see the notes after the results.", "values": {"band_gap_eV": 0.42, "gap_type": "indirect", "valence_top_at": "zone-boundary point k = (0.5, 0.5, 0)", "conduction_bottom_at": "Γ", "least_direct_gap_eV": 0.58, "least_direct_gap_at": "zone-boundary point k = (0.5, 0.5, 0)", "band_gap_with_spin_orbit_eV": null}, "structure": {"cell": {"a": 3.456, "b": 11.363, "c": 11.433}, "sites": [["Ca", "4c", 0, 0.0907, 0.25], ["Ni", "4c", 0, 0.8253, 0.25], ["Pu", "8f", 0, 0.3688, 0.0571], ["N", "4a", 0, 0, 0], ["N", "4c", 0, 0.4298, 0.25], ["N", "8f", 0, 0.2588, 0.6062]], "relaxed_in": "r²SCAN", "starting_structure": "a calculated one from the Alexandria database"}, "ground_state": {"method": "r²SCAN", "program": "dft", "energy_above_hull_meV_per_atom": 37, "band_gap_eV": 0.0, "band_gap_with_spin_orbit_eV": 0.0, "magnetic_order": "ferrimagnetic"}, "notes_on_the_results": {"notes": ["Both edges belong to the majority spin.", "The remaining notes are on the crystal's structure and ground state.", "Without a U, r²SCAN may turn an insulating nitride with moments into a metal: in our tests HSE06 opened a gap of over 0.3 eV in 12 of 40 such metals."]}, "run_times": {"this_property": ["HSE06 single point with band energies, 2 runs (16 atoms, 96 k-points, spin-polarised): 17 min (bands at 5 k-points) and 41 min (bands at 8 k-points) on 16 vCPUs.", "HSE06 single point with band energies (16 atoms, 96 k-points, bands at 8 k-points, spin-polarised): 18 min on 32 vCPUs (Intel Xeon).", "PBEsol+U single point, 2 runs (16 atoms, 12 k-points, spin-polarised): 25 to 47 s each on 4 vCPUs (Intel Xeon).", "PBEsol+U search for the lowest filling of the orbitals (16 atoms, 12 k-points, spin-polarised, light settings): 2.2 min on 4 vCPUs (Intel Xeon).", "Together these used 25 vCPU-hours."]}}